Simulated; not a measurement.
{"formula": "ZrTa2Nb6", "space_group": "C2/m", "property": "Bader charges", "method": {"name": "r²SCAN, with Bader's analysis of the density", "program": "our DFT code", "known_error": "In our tests on over 100 crystals, our DFT code's and VASP's mean charges of an element differed by 0.01 e in the median, and by about 0.3 e at most, in perchlorates, where our DFT code's match a calculation with all the electrons."}, "notes": ["Sites are numbered by element in the order of the structure's list, and are given only where an element's atoms differ by 0.05 e or more.", "A Bader charge is not an oxidation state: in a salt it's usually smaller, and in an alloy it also counts how the atoms share the space.", "Our own script averages the atoms' charges, and gives any maximum of the density on a bond between two like atoms of a non-metal or metalloid to those atoms.", "Electrons between the atoms, as in an electride, count as an atom's unless the density has a maximum there.", "The values leave out spin–orbit coupling."], "values": {"mean_charges_e": {"Zr": 0.91, "Ta": -0.3, "Nb": -0.05}, "charges_of_unlike_sites_e": {"Nb1": 0.01, "Nb2": -0.05, "Nb3": -0.12}, "mean_basin_volumes_Å3": {"Zr": 15.6, "Ta": 20.2, "Nb": 18.4}}, "structure": {"cell": {"a": 13.648, "b": 4.726, "c": 5.556, "beta": 111.63}, "sites": [["Zr", "2a", 0, 0, 0], ["Ta", "4i", 0.1143, 0, 0.5741], ["Nb", "4i", 0.2304, 0, 0.1269], ["Nb", "4i", 0.3354, 0, 0.6683], ["Nb", "4i", 0.4449, 0, 0.2303]], "relaxed_in": "r²SCAN", "starting_structure": "a calculated one from the Alexandria database"}, "ground_state": {"method": "r²SCAN", "program": "our DFT code", "energy_above_hull_meV_per_atom": 40, "magnetic_order": "none"}, "run_times": {"this_property": ["Our DFT code, r²SCAN single point with Bader charges (9 atoms, 576 k-points): 18 s on 16 vCPUs (AMD EPYC)."]}}